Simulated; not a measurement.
{"formula": "ZrTiS6", "space_group": "Pm", "property": "large polarons", "method": {"name": "r²SCAN+rVV10, by Fröhlich's model and Feynman's solution of it, from the band masses, the Born charges and the vibrations at Γ, with the response to a field in r²SCAN", "program": "dft", "known_error": "In our tests on six simple semiconductors and halides, the electrons' coupling lay within 20% of the value that follows from measurements in five (listed by Devreese, arXiv:cond-mat/0004497) and was half of it in CuCl (whose measured phonon we took from memory), and holes, edges of d or f bands and compounds of Pb, Bi or Po weren't tested."}, "notes": ["Masses are in electron masses, at the polar phonons' energy from each band edge, and α is the Fröhlich coupling. The model leaves out short-range forces, which can trap a carrier whatever its α.", "Here k is in the reciprocal vectors of the cell that is given."], "caution": "Some of these results are doubtful; see the notes after them.", "values": {"electron_frohlich_coupling": 0.642, "electron_polaron_binding_meV": 25, "electron_polaron_mass_m_e": 1.1, "hole_frohlich_coupling": null, "hole_polaron_binding_meV": null, "hole_polaron_mass_m_e": null, "mean_longitudinal_polar_phonon_meV": 38}, "structure": {"cell": {"a": 5.079, "b": 3.523, "c": 8.921, "beta": 97.37}, "sites": [["Zr", "1a", 0, 0, 0], ["Ti", "1b", 0.4313, 0.5, 0.6927], ["S", "1a", 0.1923, 0, 0.528], ["S", "1a", 0.476, 0, 0.8923], ["S", "1a", 0.5917, 0, 0.5251], ["S", "1b", 0.248, 0.5, 0.1791], ["S", "1b", 0.8409, 0.5, 0.1833], ["S", "1b", 0.9517, 0.5, 0.7878]], "relaxed_in": "r²SCAN+rVV10", "starting_structure": "a calculated one from the Materials Project"}, "ground_state": {"method": "r²SCAN+rVV10", "program": "dft", "energy_above_hull_meV_per_atom": 17, "magnetic_order": "none"}, "notes_on_the_results": {"notes": ["ε∞ is 8.22 and ε₀ is 11.9, and 1/ε∞ − 1/ε₀, as a mean over directions, is 0.0336. The longitudinal polar modes that screen most lie between 33 and 47 meV.", "Electrons, at the zone-boundary point k = (0, 0, 0.5): the conductivity mass is 0.95, and α uses ⟨√m⟩² = 1.2. Summed over the polar modes, α is 0.64, and with a mean phonon of 38 meV the length √(ħ/2mω) is 9.2 Å. The polaron is bound by 24.7 meV, and its mass is 1.1. With the band's anisotropy, the coupling adds to the polaron's mass, to first order, as α = 0.92 would in a round band. By direction and band, the masses run from about 0.43 to 4.1 or more, so one mass stands for them only roughly.", "Holes, at Γ: the conductivity mass is 0.86, and α uses ⟨√m⟩² = 1.1. Summed over the polar modes, α is 0.64, and with a mean phonon of 39 meV the length √(ħ/2mω) is 9.4 Å. The polaron is bound by 25.3 meV, and its mass is 1.0. With the band's anisotropy, the coupling adds to the polaron's mass, to first order, as α = 0.91 would in a round band. By direction and band, the masses run from about 0.36 to 25 or more, so one mass stands for them only roughly. The conductivity mass and the polaron's mass are unsure, since they depend on how the band is interpolated and averaged between the calculated directions. The band is no ellipsoid, and by a rough estimate its warping could change the polaron's mass by a tenth to a fifth. Another valley at a point near k = (0.19, 0, −0.03), 0.08 eV further from the gap, is left out. None of these numbers for the holes counts as a value, since in some directions their band turns back short of the energy at which its mass is fitted, so that the fitted masses jump from one direction to the next.", "Each band within 0.12 eV of an edge is calculated out to 0.4 Å⁻¹ from it, and interpolated smoothly between the calculated directions. The conductivity mass is from the carriers' mean squared speed in those bands, by Boltzmann's weights. Their kT is set to two fifths of the phonons' energy, so that a parabolic band's current would be carried at that energy.", "For the coupling and the range of masses, a band is taken as a parabola in each direction, which understates α and the polaron's mass where it flattens further out. Where it doesn't reach the phonons' energy, the parabola is fitted where it comes nearest to that, and is rough. In the coupling, a split-off band counts by its Boltzmann factor at 300 K, or is left out if it's over 0.04 eV away and flat in some direction. A polaron's mass is the conductivity mass times the factor that Feynman's whole solution gives for the ellipsoid that best fits its band.", "With so narrow a calculated gap, ε∞ and a light band's mass can be far off, and the polarons' values with them.", "The remaining notes are on the crystal's structure and ground state.", "At its size, the gap in r²SCAN+rVV10 is typically 20 to 40% too narrow, by our tests, and can be under half the real one."]}, "run_times": {"this_property": ["r²SCAN+rVV10 finite-difference Γ-point phonons with their ground state (8 atoms, 150 k-points): 59 s on 16 vCPUs (AMD EPYC).", "r²SCAN DFPT permittivity and Born charges with their ground state (8 atoms, 150 k-points, 702-point k-mesh for the density and further k-points of its own for the field's response): 2.5 min on 4 vCPUs (AMD EPYC 9R45).", "r²SCAN+rVV10 single point with band energies, 2 runs (8 atoms, 150 k-points, bands at 105 k-points): 8 to 9 s each on 16 vCPUs (AMD EPYC).", "r²SCAN+rVV10 single point with band energies, 3 runs (8 atoms, 150 k-points): from 14 s (bands at 17 k-points) to 16 s (bands at 30 k-points) on 4 vCPUs (AMD EPYC), summing to 44 s.", "r²SCAN+rVV10 single point with band energies, 3 runs (8 atoms, 150 k-points, bands at 20 k-points): 8 to 19 s each on 4 vCPUs (Intel Xeon), summing to 41 s.", "Together these used 36 vCPU-minutes."]}}